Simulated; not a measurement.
{"material": "amorphous SiO₂/largely crystalline HfO₂ with an oxide layer of Ce", "family": "dipole layers between amorphous silica and largely crystalline hafnia", "design": {"dopant": "Ce", "codopant": null, "share": 50}, "added_cations_1e14_per_cm2": {"Ce": 7.26}, "method": "Learned potentials made this structure. NEP89 quenched the two films, and PET-MAD relaxed them, and then, with every mass set to 25 u, melted the middle of the stack at 5000 K, held it at 3200 K for 4.5 ps, cooled it to 1400 K in 9 ps and then to 100 K, and relaxed it. r²SCAN at 500 eV (PAW, Γ point, dipole correction) then relaxed it for up to 12 steps, towards 0.12 eV/Å. Atoms tagged 0 stayed where the potentials put them, and those tagged 2 moved as one body. The undoped stacks' and crystalline oxides' values were calculated beforehand in the DFT code, with the same PAW files. A threshold shift is the vacuum step of a blank, which is the same stack with a layer of HfO₂, less this stack's.", "check_against_measurements": "This method missed its check: for six elements, differences between mean shifts were 0.32 V off, where 0.25 was allowed and predicting no change gives 0.44. That supports a large change's direction, and not its size. The other quantities are unchecked. No measured shift was compared for Ce.", "limits": "There is no silicon channel, gate metal or fixed charge, and the layer was put at the interface by hand. The potentials have no explicit long-range electrostatics. PET-MAD's energies favour large dipoles more than r²SCAN's do, so it probably exaggerates differences between layers. The slab's free faces can set its gap. The melt's height is fixed by an assumed volume for each oxide, which the added thickness mostly repeats.", "note": "This is one small glass. Its step scatters from glass to glass by 0.6 to 1.2 V, depending on the layer, so only the mean of many is a prediction. A state's shares are as the DFT code divides it among the atoms, and another division would give other shares.", "zero_of_the_shifts": "The blank only adds HfO₂ to HfO₂, which should shift nothing, yet its vacuum step lies 0.26 ± 0.05 V from that of the stack with no layer, for an unknown cause. So the zero of these shifts is unsure by about that much, and those from the blank were mostly more negative than the measured ones.", "threshold_shift_of_all_cells_V": {"mean": -0.481, "standard_error": 0.057, "cells": 124, "mean_from_the_stack_with_no_layer": -0.22}, "r2SCAN": {"vacuum_step_hafnia_less_silica_eV": -0.319, "slab_gap_eV": 0.495, "highest_filled_state_shares": {"O": 0.95, "Si": 0.0, "Hf": 0.05, "Ce": 0.0}, "lowest_empty_state_shares": {"O": 0.04, "Si": 0.0, "Hf": 0.0, "Ce": 0.96}, "threshold_shift_V": -0.911, "largest_force_left_eV_per_angstrom": 0.478, "dopants": {"Ce": {"effective_coordination_number": 5.16, "oxygen_bond_angstrom": 2.229, "share_of_its_oxygens_on_Si": 0.31, "share_of_its_oxygens_on_Hf": 0.6}}, "Si_O_Si_bridges": 43, "oxygens_on_one_Si": 10, "O_O_bonds": 0}, "structure_from_the_learned_potentials": {"cell_angstrom": [10.5, 10.5, 30.0], "elements": "O Si O O Si Si O O O O O Si O Si O Si O O Si O O O O Si Si O Si O Si O Si O O O Si Si O O Si O O O Si O Si O Si Si Si O O O Si Si O O O Si O O O O O O O Si O O O O O O O O O Hf Hf O O O O O O O O Hf O O O O O O O Hf O O O O O O Hf Hf O O O O Hf O Hf Hf O O O Hf Hf O O O O Hf O O O Hf O Hf O O O Hf Hf Hf O Hf O Hf O Hf Hf Hf Hf O O Hf O Ce O Ce Ce Ce O O O O O O Ce O O O O O Ce Ce O Ce O O", "tags": "100000110010011000101101101111001010101110010001001100001110001000001010212211122222122112221212211112211111122111121221112122222222221111221111111111111111111111111111", "positions_angstrom": [[8.453, 9.399, 9.904], [5.124, 1.172, 6.517], [5.323, 3.706, 8.855], [8.865, 1.651, 6.22], [7.66, 2.62, 6.739], [10.136, 1.412, 7.19], [9.272, 1.697, 10.549], [3.805, 8.94, 12.578], [8.237, 4.099, 6.487], [4.528, 6.225, 8.861], [2.445, 7.539, 14.313], [8.641, 9.618, 8.347], [7.549, 8.554, 5.496], [3.874, 7.506, 13.574], [8.004, 3.688, 18.522], [0.167, 6.698, 8.881], [8.772, 8.165, 7.645], [3.753, 8.69, 9.322], [2.197, 0.444, 9.98], [9.89, 0.076, 8.069], [0.018, 4.005, 10.511], [3.507, 0.551, 10.943], [0.75, 8.021, 8.085], [9.529, 7.043, 11.86], [3.731, 0.161, 12.52], [2.434, 0.303, 8.381], [7.31, 8.74, 10.837], [1.441, 9.63, 10.605], [2.969, 4.889, 11.888], [3.426, 4.505, 10.35], [5.025, 7.752, 8.906], [9.002, 6.321, 5.677], [6.134, 1.828, 10.584], [10.246, 2.674, 8.219], [9.287, 1.57, 12.179], [6.013, 2.256, 9.052], [9.973, 0.229, 12.69], [3.163, 4.462, 7.458], [10.457, 2.564, 9.844], [0.015, 7.628, 12.985], [6.633, 9.934, 11.631], [3.552, 1.296, 6.137], [1.809, 5.321, 7.156], [6.402, 5.317, 16.516], [9.44, 5.14, 6.705], [1.423, 5.681, 8.709], [2.34, 0.419, 6.771], [0.098, 4.512, 12.137], [8.935, 7.883, 6.037], [7.305, 10.165, 7.623], [2.509, 0.587, 13.479], [10.162, 2.888, 12.703], [4.047, 4.688, 8.85], [1.264, 8.144, 6.536], [5.156, 1.198, 8.155], [0.493, 4.634, 6.435], [6.224, 7.906, 9.983], [6.416, 1.002, 11.955], [0.182, 3.221, 18.81], [9.471, 5.82, 8.183], [0.996, 1.225, 6.365], [10.416, 8.448, 5.632], [8.083, 7.736, 11.816], [2.024, 6.709, 6.289], [6.22, 2.295, 6.027], [6.49, 9.203, 6.574], [7.465, 2.416, 8.343], [5.609, 8.139, 7.43], [10.336, 7.21, 10.368], [2.268, 9.375, 6.249], [9.27, 5.482, 12.1], [5.518, 10.246, 5.84], [4.32, 5.121, 24.454], [2.931, 5.112, 20.415], [6.804, 10.37, 22.687], [8.279, 3.37, 24.074], [9.303, 6.866, 20.38], [5.41, 8.626, 20.824], [2.938, 3.689, 12.918], [1.555, 3.367, 22.688], [4.322, 8.619, 24.451], [6.802, 3.371, 22.691], [9.527, 3.379, 22.486], [4.323, 1.62, 24.452], [5.267, 7.351, 14.376], [5.69, 5.121, 22.981], [4.28, 10.372, 22.494], [8.157, 8.846, 14.928], [0.312, 0.568, 15.35], [1.555, 6.867, 22.69], [1.88, 1.615, 24.502], [9.574, 1.622, 24.44], [0.196, 1.582, 20.825], [0.441, 5.117, 22.973], [5.435, 10.262, 18.814], [7.134, 8.621, 24.502], [1.879, 5.115, 24.503], [5.389, 1.644, 20.744], [2.891, 8.663, 20.7], [5.388, 6.817, 18.933], [1.488, 1.608, 19.201], [0.444, 8.616, 22.971], [4.276, 6.872, 22.496], [5.431, 5.109, 20.884], [8.138, 5.062, 20.691], [5.96, 2.615, 16.458], [0.32, 6.407, 15.085], [8.02, 10.108, 18.679], [6.688, 8.514, 19.118], [0.445, 1.616, 22.97], [7.135, 1.619, 24.501], [2.642, 10.4, 18.832], [1.25, 5.501, 16.558], [9.287, 10.35, 20.337], [4.036, 3.366, 20.366], [1.88, 8.618, 24.502], [8.207, 1.643, 20.294], [6.804, 6.87, 22.692], [1.557, 10.368, 22.685], [7.029, 7.237, 15.516], [2.813, 3.177, 18.586], [8.814, 6.078, 15.404], [9.573, 5.122, 24.447], [9.325, 3.394, 20.307], [9.575, 8.619, 24.442], [8.28, 6.868, 24.075], [4.275, 3.375, 22.496], [9.527, 6.871, 22.486], [7.133, 5.12, 24.504], [3.025, 3.366, 24.08], [8.281, 10.368, 24.072], [5.692, 1.619, 22.98], [9.53, 10.371, 22.486], [3.027, 10.366, 24.078], [2.863, 1.659, 20.667], [6.711, 5.218, 19.254], [5.37, 3.61, 18.814], [3.99, 6.893, 20.372], [3.027, 6.866, 24.08], [5.693, 8.62, 22.98], [4.098, 10.401, 20.357], [8.158, 8.616, 20.634], [0.145, 5.133, 20.745], [1.488, 8.689, 19.242], [9.996, 3.259, 15.696], [2.378, 7.788, 10.741], [6.882, 8.376, 17.057], [8.21, 3.729, 16.211], [1.404, 5.221, 18.688], [0.798, 9.588, 14.01], [2.681, 7.09, 18.738], [0.128, 10.369, 18.756], [0.201, 8.686, 20.847], [0.11, 7.104, 18.842], [5.108, 0.936, 12.913], [7.922, 6.804, 18.887], [4.519, 3.928, 16.731], [8.158, 1.36, 16.788], [7.716, 1.661, 12.669], [0.598, 4.82, 13.766], [1.476, 5.533, 11.652], [3.785, 6.341, 12.305], [8.988, 9.904, 16.52], [1.42, 2.708, 14.479], [2.957, 2.906, 15.736], [6.749, 1.537, 18.579], [1.351, 1.799, 10.16], [0.194, 8.359, 15.756]]}, "structure_after_r2SCAN": {"cell_angstrom": [10.5, 10.5, 30.0], "elements": "O Si O O Si Si O O O O O Si O Si O Si O O Si O O O O Si Si O Si O Si O Si O O O Si Si O O Si O O O Si O Si O Si Si Si O O O Si Si O O O Si O O O O O O O Si O O O O O O O O O Hf Hf O O O O O O O O Hf O O O O O O O Hf O O O O O O Hf Hf O O O O Hf O Hf Hf O O O Hf Hf O O O O Hf O O O Hf O Hf O O O Hf Hf Hf O Hf O Hf O Hf Hf Hf Hf O O Hf O Ce O Ce Ce Ce O O O O O O Ce O O O O O Ce Ce O Ce O O", "tags": "100000110010011000101101101111001010101110010001001100001110001000001010212211122222122112221212211112211111122111121221112122222222221111221111111111111111111111111111", "positions_angstrom": [[8.424, 9.459, 9.911], [5.124, 1.172, 6.517], [5.323, 3.706, 8.855], [8.865, 1.651, 6.22], [7.66, 2.62, 6.739], [10.136, 1.412, 7.19], [9.067, 2.019, 10.482], [3.751, 9.028, 12.522], [8.237, 4.099, 6.487], [4.528, 6.225, 8.861], [2.792, 7.16, 14.079], [8.641, 9.618, 8.347], [7.549, 8.554, 5.496], [4.159, 7.569, 13.348], [7.864, 4.405, 18.051], [0.167, 6.698, 8.881], [8.772, 8.165, 7.645], [3.753, 8.69, 9.322], [2.138, 0.426, 9.961], [9.89, 0.076, 8.069], [0.245, 4.039, 10.516], [3.433, 0.601, 10.916], [0.75, 8.021, 8.085], [9.558, 7.116, 11.797], [3.591, 0.227, 12.503], [2.434, 0.303, 8.381], [7.291, 8.793, 10.85], [1.397, 9.606, 10.593], [3.166, 5.04, 11.861], [3.464, 4.438, 10.353], [5.025, 7.752, 8.906], [9.002, 6.321, 5.677], [6.069, 1.809, 10.576], [10.246, 2.674, 8.219], [9.068, 1.75, 12.086], [6.013, 2.256, 9.052], [9.781, 0.371, 12.383], [3.163, 4.462, 7.458], [10.428, 2.613, 9.83], [0.193, 7.678, 12.793], [6.59, 9.955, 11.682], [3.552, 1.296, 6.137], [1.809, 5.321, 7.156], [6.812, 6.259, 16.375], [9.44, 5.14, 6.705], [1.423, 5.681, 8.709], [2.34, 0.419, 6.771], [0.015, 4.523, 12.074], [8.935, 7.883, 6.037], [7.305, 10.165, 7.623], [2.328, 0.643, 13.387], [9.907, 3.035, 12.692], [4.047, 4.688, 8.85], [1.264, 8.144, 6.536], [5.156, 1.198, 8.155], [0.493, 4.634, 6.435], [6.234, 7.929, 9.99], [6.286, 1.02, 11.968], [0.057, 4.063, 18.39], [9.471, 5.82, 8.183], [0.996, 1.225, 6.365], [10.416, 8.448, 5.632], [8.127, 7.842, 11.863], [2.024, 6.709, 6.289], [6.22, 2.295, 6.027], [6.49, 9.203, 6.574], [7.465, 2.416, 8.343], [5.609, 8.139, 7.43], [10.302, 7.27, 10.317], [2.268, 9.375, 6.249], [9.256, 5.551, 11.966], [5.518, 10.246, 5.84], [4.217, 5.961, 23.952], [2.823, 5.955, 20.009], [6.702, 11.21, 22.185], [8.177, 4.21, 23.572], [9.166, 7.712, 19.886], [5.291, 9.456, 20.323], [3.216, 4.061, 13.084], [1.452, 4.207, 22.186], [4.22, 9.459, 23.949], [6.699, 4.211, 22.189], [9.424, 4.219, 21.984], [4.22, 2.46, 23.95], [5.612, 7.661, 14.042], [5.587, 5.961, 22.479], [4.177, 11.212, 21.992], [8.782, 9.337, 14.702], [0.058, 1.02, 15.117], [1.452, 7.707, 22.188], [1.777, 2.455, 24.0], [9.472, 2.462, 23.938], [0.101, 2.355, 20.318], [0.338, 5.957, 22.471], [5.238, 11.099, 18.319], [7.031, 9.461, 24.0], [1.776, 5.955, 24.001], [5.293, 2.508, 20.219], [2.767, 9.476, 20.187], [5.265, 7.703, 18.38], [1.384, 2.44, 18.72], [0.342, 9.456, 22.469], [4.173, 7.712, 21.994], [5.343, 5.947, 20.317], [8.02, 5.919, 20.079], [5.658, 3.769, 15.63], [0.798, 6.619, 14.748], [7.8, 11.035, 18.292], [6.544, 9.369, 18.64], [0.342, 2.456, 22.468], [7.032, 2.459, 23.999], [2.45, 11.208, 18.355], [1.783, 5.618, 16.136], [9.166, 11.189, 19.884], [3.958, 4.239, 19.879], [1.777, 9.458, 24.0], [8.08, 2.492, 19.894], [6.701, 7.71, 22.19], [1.454, 11.208, 22.183], [7.359, 7.843, 15.243], [2.661, 4.045, 18.216], [9.13, 6.509, 15.053], [9.47, 5.962, 23.945], [9.174, 4.236, 19.849], [9.472, 9.458, 23.94], [8.178, 7.708, 23.573], [4.172, 4.215, 21.994], [9.425, 7.711, 21.984], [7.03, 5.96, 24.002], [2.922, 4.206, 23.578], [8.178, 11.208, 23.57], [5.589, 2.459, 22.478], [9.428, 11.211, 21.984], [2.924, 11.206, 23.576], [2.774, 2.479, 20.171], [6.599, 6.077, 18.584], [5.18, 4.459, 18.203], [3.91, 7.726, 19.868], [2.924, 7.706, 23.578], [5.59, 9.46, 22.478], [3.917, 11.206, 19.87], [8.023, 9.464, 20.154], [0.026, 5.971, 20.291], [1.352, 9.472, 18.723], [10.026, 3.725, 15.594], [2.382, 7.801, 10.803], [6.927, 9.291, 16.492], [8.147, 4.451, 15.784], [1.309, 6.001, 18.386], [0.426, 9.785, 13.834], [2.555, 7.874, 18.272], [-0.093, 11.146, 18.199], [0.085, 9.522, 20.328], [-0.013, 7.875, 18.345], [4.982, 0.965, 12.919], [7.808, 7.726, 18.379], [3.954, 4.507, 16.134], [7.698, 2.21, 16.294], [7.547, 1.75, 12.684], [0.701, 4.89, 13.509], [1.708, 5.785, 11.526], [4.111, 6.485, 12.008], [8.74, 10.878, 16.278], [1.22, 2.823, 14.499], [2.676, 2.791, 15.877], [6.524, 2.436, 18.27], [1.197, 1.702, 10.188], [0.803, 8.491, 15.425]]}, "run_times": ["melt and quench of 2 cells with the learned potential PET-MAD, 64 runs (168 atoms): 2,114 to 5,692 s each on 4 vCPUs (AMD EPYC, Intel Xeon).", "r²SCAN relaxation, 128 runs (168 atoms): 595 to 18,327 s each on 16 vCPUs (AMD EPYC, Intel Xeon).", "HSE06 single point, 4 runs (168 atoms): 548 to 1,435 s each on 16 vCPUs (AMD EPYC, Intel Xeon)."]}